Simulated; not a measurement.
{"formula": "La2RhGe", "space_group": "Amm2", "property": "orbital make-up of the electronic states", "method": {"name": "r²SCAN, with Löwdin's projections of the states", "program": "our DFT code", "known_error": "In our tests on 61 crystals, our DFT code and VASP agreed within 0.05 eV on a centre and 1 point on a share nine times in ten, but another choice of orbitals often changes a share by 10 to 60% of itself, and typically moves a centre by 0.1 eV, or by 0.3 for an early metal's d and 0.7 for a metal's p."}, "notes": ["Our DFT code projects the states on free atoms' orbitals, made orthogonal by Löwdin's method, and our own script averages over energy, so counts and shares are approximate.", "A shell's centre is the mean energy of the middle 80% of its filled states, over all its element's atoms, and its marks are the means around their 10% and 90% points. Its count includes its share of the bonds, so a formally empty shell has one too.", "Energies are from the Fermi level, and states are counted down to −12 eV, or −17 for La 5d, Ge 4s and Ge 4p. A shell may have gaps between its marks, so its centre is a mean and needn't be a level. Weight in a distant band can pull a mark far out, and the centre too.", "Densities of states are of both spins, and are converged to about 5%, except beside narrow peaks and in dips. Those at the Fermi level are averaged over about 0.1 eV, so beside a steep edge they take in its tail.", "The rest of the states lies in shells that aren't named, such as most elements' outer s, or in no orbital, as between the atoms. Most metals' empty p shells aren't projected on, so their neighbours' counts and shares take in part of that weight.", "The d shell of La is wide enough to take in part of the neighbours' states, so its weight in the filled states and at the Fermi level can be too high.", "The f shell of La is empty in the free atom, so its count is mixed in from other states, and its weight in the filled states and at the Fermi level depends much on the projection."], "structure": {"cell": {"a": 4.327, "b": 4.401, "c": 10.681}, "sites": [["La", "2a", 0, 0, 0], ["La", "2b", 0.5, 0, 0.2837], ["Rh", "2a", 0, 0, 0.7255], ["Ge", "2b", 0.5, 0, 0.5794]], "relaxed_in": "r²SCAN", "starting_structure": "a calculated one from the Open Quantum Materials Database"}, "values": {"filled_shells": {"La 5d": {"electrons_per_atom": 2.1, "centre_eV": -1.92, "lower_mark_eV": -5.3, "upper_mark_eV": -0.3}, "La 4f": {"electrons_per_atom": 0.2, "centre_eV": -1.47, "lower_mark_eV": -3.4, "upper_mark_eV": -0.2}, "Rh 4d": {"electrons_per_atom": 8.3, "centre_eV": -2.31, "lower_mark_eV": -3.1, "upper_mark_eV": -1.2}, "Ge 4s": {"electrons_per_atom": 1.3, "centre_eV": -8.27, "lower_mark_eV": -8.6, "upper_mark_eV": -6.4}, "Ge 4p": {"electrons_per_atom": 2.9, "centre_eV": -2.1, "lower_mark_eV": -3.5, "upper_mark_eV": -0.4}}, "states_at_the_fermi_level_per_eV_per_atom": 0.91, "mean_states_per_eV_per_atom_in_ranges_from_the_fermi_level": {"−1.5 to 0 eV": 0.77, "−0.3 to 0 eV": 0.85, "0 to 0.3 eV": 0.66, "0 to 1.5 eV": 0.91}, "shares_at_the_fermi_level_percent": {"La 5d": 50, "Ge 4p": 16, "Rh 4d": 13, "La 4f": 6, "the rest": 14}, "states_at_the_fermi_level_per_eV_per_atom_of_its_element": {"La 5d": 0.9, "La 4f": 0.11, "Rh 4d": 0.49, "Ge 4s": 0.017, "Ge 4p": 0.59}}, "ground_state": {"method": "r²SCAN", "program": "our DFT code", "energy_above_hull_meV_per_atom": 71, "magnetic_order": "none"}, "notes_on_the_results": {"notes": ["Within 1.5 eV of the Fermi level the density of states, per eV and atom and averaged over about 0.1 eV, is highest (1.39) at +1.35 eV. Within 1.5 eV of the Fermi level it is lowest (0.42) at +0.30 eV."]}, "run_times": {"this_property": ["Our DFT code, r²SCAN single point with density of states (4 atoms, 648 k-points, 3,840-point k-mesh for the density of states): 27 s on 16 vCPUs (AMD EPYC)."]}}